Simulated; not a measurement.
{"formula": "SrZnOSe", "space_group": "Cmc2_1", "property": "dielectric response", "method": {"name": "r²SCAN perturbation theory, at 0 K", "program": "dft", "known_error": "In our tests against measurements, in r²SCAN, electronic permittivities of main-group and closed-shell compounds were typically 4% too high (65 crystals), and static ones under 20 were 4% off (85, mostly measured at room temperature)."}, "notes": ["The indices and the reflectance, at normal incidence, hold well below the gap and above the vibrations, and the polarisability is by Clausius and Mossotti's relation. A single permittivity is a mean over directions, and the single index and the reflectance follow from the mean electronic permittivity. The principal indices are listed lowest first, and the birefringence is their spread.", "Tensors have x along a and y in the plane of a and b, and a Born tensor is that of the atom at its site's listed position, with a row for each direction of the field.", "The listed frequencies are harmonic, at Γ and transverse, with each degenerate set given once. Stability away from Γ wasn't calculated.", "The static permittivity is for a cell that keeps its shape, so it leaves out any part from a piezoelectric strain.", "The remaining notes are on the crystal's structure and ground state.", "The gap in r²SCAN is typically 20 to 30% too narrow, by our tests."], "caution": "The crystal's structure or ground state is in some doubt; see the notes after the results.", "values": {"static_permittivity": 10.4, "electronic_permittivity": 4.6, "ionic_permittivity": 5.79, "refractive_index": 2.15, "principal_refractive_indices": [2.082, 2.083, 2.268], "birefringence": 0.186, "reflectance_below_the_gap": 0.133, "electronic_polarisability_Å3_per_formula_unit": 11.0, "static_permittivity_tensor": [[12.6, 0, 0], [0, 10.6, 0], [0, 0, 7.95]], "electronic_permittivity_tensor": [[5.14, 0, 0], [0, 4.34, 0], [0, 0, 4.33]], "born_charges_e": [{"site": "Sr", "mean": 2.47, "tensor": [[2.61, 0, 0], [0, 2.4, 0.14], [0, 0.3, 2.41]]}, {"site": "Zn", "mean": 2.07, "tensor": [[2.3, 0, 0], [0, 1.97, 0.03], [0, -0.2, 1.93]]}, {"site": "O", "mean": -2.43, "tensor": [[-2.31, 0, 0], [0, -2.55, -0.6], [0, -0.32, -2.45]]}, {"site": "Se", "mean": -2.1, "tensor": [[-2.59, 0, 0], [0, -1.82, 0.12], [0, 0.06, -1.89]]}], "infrared_active_frequencies_cm-1": [46, 78, 116, 120, 125, 136, 156, 158, 175, 184, 201, 218, 334, 352, 407, 512, 540], "permittivity_that_each_adds": [0.0, 0.27, 0.42, 1.06, 0.0, 0.02, 1.42, 0.16, 0.61, 0.11, 0.1, 0.1, 0.65, 0.29, 0.22, 0.19, 0.17], "other_optical_frequencies_cm-1": [84, 92, 160, 326], "highest_polar_longitudinal_frequency_cm-1": 579}, "structure": {"cell": {"a": 4.055, "b": 13.526, "c": 6.13}, "sites": [["Sr", "4a", 0, 0.1484, 0], ["Zn", "4a", 0, 0.4393, 0.0967], ["O", "4a", 0, 0.4432, 0.4184], ["Se", "4a", 0, 0.1629, 0.4999]], "relaxed_in": "r²SCAN", "starting_structure": "a calculated one from the Open Quantum Materials Database"}, "ground_state": {"method": "r²SCAN", "program": "dft", "energy_above_hull_meV_per_atom": 21, "magnetic_order": "none"}, "notes_on_the_results": {"notes": ["Of the 5.79 that the ions add to the mean permittivity, 1.42 comes from the vibration at 156 cm⁻¹ (kinetic energy 58% Zn and 41% Se), 1.06 from that at 120 cm⁻¹ (52% Sr and 37% Se) and 0.65 from that at 334 cm⁻¹ (92% O). The lowest vibration that adds 0.1 or more is at 78 cm⁻¹ (49% Sr and 44% Se), and adds 0.27. The polar vibrations' mean frequency, weighted by what each adds and taken over inverse squares, is 151 cm⁻¹.", "The lowest optical vibration's kinetic energy is 39% Sr, 30% Se and 26% Zn, and the highest one's 95% O.", "The remaining notes are on the crystal's structure and ground state.", "Another structure of this formula, one from OQMD in space group P6_3mc, lies 21 meV per atom below the crystal."]}, "run_times": {"this_property": ["r²SCAN DFPT Γ-point phonons, permittivity and Born charges with their ground state (8 atoms, 120 k-points, further k-points of its own for the field's response): 77 s on 16 vCPUs (Intel Xeon)."]}}